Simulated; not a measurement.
{"formula": "Ag3SI", "space_group": "R3", "property": "dielectric response", "method": {"name": "r²SCAN perturbation theory, at 0 K", "program": "dft", "known_error": "In our tests against measurements, in r²SCAN, electronic permittivities over 5, in transition metals' compounds, were typically 16% too high (12 crystals), and static ones under 20 in those compounds were 13% off (10, mostly measured at room temperature)."}, "notes": ["In our tests on crystals that have gaps under 1.5 eV and no Pb or Bi, the electronic permittivity was up to 40% off.", "The indices and the reflectance, at normal incidence, hold well below the gap and above the vibrations, and the polarisability is by Clausius and Mossotti's relation. A single permittivity is a mean over directions, and the single index and the reflectance follow from the mean electronic permittivity. The principal indices are listed lowest first, and the birefringence is their spread.", "Tensors have x along a and y in the plane of a and b, and a Born tensor is that of the atom at its site's listed position, with a row for each direction of the field.", "The listed frequencies are harmonic, at Γ and transverse, with each degenerate set given once. Stability away from Γ wasn't calculated.", "The static permittivity is for a cell that keeps its shape, so it leaves out any part from a piezoelectric strain.", "The values leave out spin–orbit coupling.", "The remaining notes are on the crystal's structure and ground state.", "A real form can lie above another if it is made at high pressure or temperature. DFT can also misrank two forms, as r²SCAN puts rutile above anatase, and hcp Co above bcc.", "r²SCAN puts Cu's and Ag's filled d levels too high, so such a compound's gap is typically 0.6 to 1.1 eV too narrow, and can close.", "With spin–orbit coupling a gap in r²SCAN is usually too narrow, so it needn't be nearer the real one than the gap without."], "caution": "Some of these results are doubtful; see the notes after them.", "values": {"static_permittivity": 14.3, "electronic_permittivity": 7.36, "ionic_permittivity": 6.92, "refractive_index": 2.71, "principal_refractive_indices": [2.708, 2.717, 2.717], "birefringence": 0.008, "reflectance_below_the_gap": 0.213, "electronic_polarisability_Å3_per_formula_unit": 19.2, "static_permittivity_tensor": [[13.9, 0, 0], [0, 13.9, 0], [0, 0, 15.0]], "electronic_permittivity_tensor": [[7.38, 0, 0], [0, 7.38, 0], [0, 0, 7.33]], "born_charges_e": [{"site": "Ag", "mean": 1.22, "tensor": [[1.23, 0.05, 0.14], [0.07, 1.23, 0.05], [0.25, -0.02, 1.2]]}, {"site": "S", "mean": -1.87, "tensor": [[-1.9, -0.01, 0], [0.01, -1.9, 0], [0, 0, -1.82]]}, {"site": "I", "mean": -1.78, "tensor": [[-1.79, 0.04, 0], [-0.04, -1.79, 0], [0, 0, -1.77]]}], "infrared_active_frequencies_cm-1": [34, 49, 56, 64, 69, 79, 247, 249], "permittivity_that_each_adds": [0.77, 0.55, 0.37, 1.7, 0.07, 2.72, 0.24, 0.5], "other_optical_frequencies_cm-1": [], "highest_polar_longitudinal_frequency_cm-1": 262}, "structure": {"cell": {"a": 6.919, "c": 8.551}, "sites": [["Ag", "9b", 0.0536, 0.4614, 0], ["S", "3a", 0, 0, 0.5562], ["I", "3a", 0, 0, 0.0146]], "relaxed_in": "r²SCAN", "starting_structure": "a measured one from the Crystallography Open Database"}, "ground_state": {"method": "r²SCAN", "program": "dft", "energy_above_hull_meV_per_atom": 31, "magnetic_order": "none"}, "notes_on_the_results": {"notes": ["The k-mesh may be coarse for the vibrations. It wasn't refined further, since a small error in their forces would change the static permittivity by under 4%.", "The least direct gap is only 1.40 eV in r²SCAN, whose gaps are usually too narrow, so the electronic permittivity and the figures that grow with it may be too large. In our tests r²SCAN's ε∞ was 7% above measurement in GaAs, but 29% in Cu₂O, whose band edge has d states.", "Of the 6.92 that the ions add to the mean permittivity, 2.72 comes from the vibration at 79 cm⁻¹ (kinetic energy 67% I and 33% Ag), 1.70 from that at 64 cm⁻¹ (65% I and 35% Ag) and 0.77 from that at 34 cm⁻¹ (95% Ag). The polar vibrations' mean frequency, weighted by what each adds and taken over inverse squares, is 60 cm⁻¹.", "The lowest optical vibration's kinetic energy is 95% Ag, and the highest one's 81% S and 18% Ag.", "The remaining notes are on the crystal's structure and ground state.", "Another structure of this formula, one from the Materials Project in space group P2_1, lies 10 meV per atom below the crystal."]}, "run_times": {"this_property": ["r²SCAN DFPT Γ-point phonons, permittivity and Born charges with their ground state (5 atoms, 196 k-points, further k-points of its own for the field's response): 34 s on 16 vCPUs (AMD EPYC)."]}}